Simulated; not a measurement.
{"formula": "MgGe2O5", "space_group": "P-1", "property": "Seebeck coefficient against doping and temperature", "of": {"carriers": "holes"}, "method": {"name": "Boltzmann equation at a constant relaxation time, on HSE06's bands with spin–orbit coupling, as our own script fitted them to its levels and r²SCAN's", "program": "The DFT code and BoltzTraP2 26.3.1"}, "notes": ["BoltzTraP2 interpolated the bands from 246 k-points that symmetry leaves distinct, and misses further points near the edges by about 1 meV.", "Each mass is that of one parabolic band with as many holes and the same conductivity or Seebeck coefficient.", "The values without an axis are for grains of all orientations side by side. In so low a symmetry the axes are the conductivity's principal ones, which are found anew at each doping and temperature.", "While one sign of carrier conducts, the coefficient depends on how the relaxation time changes with energy, and not on its length. The second set of values has scattering in proportion to the density of states, which in doped crystals missed measurements by more, nearly always falling short, and sometimes had the wrong sign.", "Doping only moves the Fermi level in the static crystal's bands, which is crude at 10²¹ per cm³. Phonon drag and polarons are left out, and whether the crystal can be so doped or so heated isn't calculated.", "The remaining notes are on the crystal's structure and ground state.", "The gap in r²SCAN is typically 20 to 30% too narrow, by our tests."], "caution": "Some of these results are doubtful; see the notes after them.", "values": {"net_doping_per_cm3": [1e+18, 1e+19, 1e+20, 1e+21], "seebeck_coefficient_microvolt_per_K": {"300 K": [695, 497, 301, 121], "600 K": [774, 576, 378, 185], "900 K": [822, 623, 425, 230]}, "seebeck_coefficient_with_scattering_by_density_of_states_microvolt_per_K": {"300 K": [633, 435, 241, 70], "600 K": [724, 525, 328, 139], "900 K": [778, 579, 382, 189]}, "seebeck_coefficient_by_axis_microvolt_per_K": {"best conducting": {"300 K": [694, 496, 300, 116], "600 K": [765, 566, 368, 177], "900 K": [815, 616, 418, 226]}, "second": {"300 K": [697, 499, 303, 124], "600 K": [776, 578, 380, 183], "900 K": [813, 615, 416, 218]}, "third": {"300 K": [693, 495, 300, 130], "600 K": [795, 597, 400, 211], "900 K": [856, 658, 460, 266]}}, "conductivity_over_relaxation_time_1e18_per_ohm_m_s": {"300 K": [0.0074, 0.074, 0.73, 6.0], "600 K": [0.0048, 0.048, 0.48, 4.2], "900 K": [0.0035, 0.035, 0.35, 3.2]}, "conductivity_over_relaxation_time_by_axis_1e18_per_ohm_m_s": {"best conducting": {"300 K": [0.01, 0.1, 1.0, 8.5], "600 K": [0.0065, 0.065, 0.64, 5.6], "900 K": [0.0045, 0.045, 0.45, 4.1]}, "second": {"300 K": [0.0086, 0.086, 0.84, 7.0], "600 K": [0.0058, 0.058, 0.57, 5.0], "900 K": [0.0041, 0.041, 0.41, 3.7]}, "third": {"300 K": [0.0033, 0.033, 0.32, 2.6], "600 K": [0.0023, 0.023, 0.23, 2.1], "900 K": [0.0019, 0.019, 0.19, 1.8]}}, "fermi_level_below_the_valence_band_top_eV": {"300 K": [-0.15, -0.09, -0.03, 0.05], "600 K": [-0.36, -0.24, -0.12, 0.01], "900 K": [-0.6, -0.42, -0.24, -0.05]}, "conductivity_mass_in_electron_masses": {"300 K": [3.8, 3.8, 3.9, 4.7], "600 K": [5.8, 5.8, 5.9, 6.7], "900 K": [8.0, 8.0, 8.0, 8.7]}, "seebeck_mass_in_electron_masses": {"300 K": [4.8, 4.8, 4.8, 4.5], "600 K": [4.4, 4.4, 4.4, 4.2], "900 K": [4.2, 4.2, 4.2, 4.1]}, "highest_power_factor_over_relaxation_time_1e10_W_per_m_K2_s": {"300 K": 9.8, "600 K": 14, "900 K": 17}, "doping_at_that_power_factor_per_cm3": {"300 K": 5e+20, "600 K": 1e+21, "900 K": 1e+21}, "seebeck_coefficient_at_that_power_factor_microvolt_per_K": {"300 K": 168, "600 K": 185, "900 K": 230}, "gap_of_these_bands_eV": 4.66}, "structure": {"cell": {"a": 5.081, "b": 5.491, "c": 6.727, "alpha": 105.87, "beta": 97.64, "gamma": 111.55}, "sites": [["Mg", "2i", 0.3628, 0.7321, 0.2604], ["Ge", "1a", 0, 0, 0], ["Ge", "1b", 0, 0, 0.5], ["Ge", "2i", 0.3083, 0.678, 0.7593], ["O", "2i", 0.0087, 0.356, 0.1507], ["O", "2i", 0.1215, 0.9542, 0.2504], ["O", "2i", 0.2847, 0.8559, 0.5776], ["O", "2i", 0.3122, 0.359, 0.6218], ["O", "2i", 0.408, 0.1965, 0.0045]], "relaxed_in": "r²SCAN", "starting_structure": "a guess, made by putting other elements into another crystal's structure, and relaxing or resizing it with learned potentials"}, "ground_state": {"method": "r²SCAN", "program": "dft", "energy_above_hull_meV_per_atom": 33, "magnetic_order": "none"}, "notes_on_the_results": {"notes": ["The bands are r²SCAN's, corrected by a fit to HSE06's own levels at 49 k-points. Near the edges the fit misses a point that is left out of it by about 4 meV, on average.", "The bands have a gap of 4.66 eV, against a gap of 3.50 eV in r²SCAN with spin–orbit coupling.", "Within 0.3 eV of their top, the valence bands have maxima at a point near k = (0.11, 0.24, −0.25) (2 valleys), at the zone-boundary point k = (0, 0.5, −0.5) (one valley, 0.22 eV lower) and at a point near k = (0.23, 0, 0.42) (2 valleys, 0.24 eV lower). Here k is in the reciprocal axes of the conventional cell. Valleys with a barrier of under 15 meV between them count as one.", "The highest power factor is sought among the dopings of 10¹⁷ to 10²¹ per cm³ that give the coefficient the carriers' own sign, and leave the Fermi level within 0.5 eV of the gap. At 600 and 900 K it is still rising at one of those limits.", "The remaining notes are on the crystal's structure and ground state.", "Learned potentials relaxed some other structures of this formula and put them higher, and DFT didn't calculate them, so one may still be lower."], "on_the_method": {"known_error": "In our only tests with gaps over 1 eV in r²SCAN, on three oxides and TiCoSb, whose gaps reach 2.2 eV, it fell short of all 14 measured coefficients, typically by a third."}}, "run_times": {"this_property": ["r²SCAN+SOC single point with band energies, 6 runs (16 atoms, 60 k-points): from 15 s (bands at 19 k-points) to 27 s (bands at 83 k-points) on 16 vCPUs (AMD EPYC), summing to 2.1 min.", "Gaussian-process model of a hybrid's correction to the bands, 3 runs: 1 to 2 s each on 4 vCPUs (AMD EPYC), summing to 5 s.", "HSE06+SOC single point with band energies, 3 runs (16 atoms, 36 k-points, light settings): from 1.9 min (bands at 9 k-points) to 2.0 min (bands at 12 k-points) on 16 vCPUs (AMD EPYC), summing to 5.9 min.", "BoltzTraP2, band interpolation and Boltzmann transport (16 atoms, 8 bands, 246 irreducible k-points): 10 s on 4 vCPUs (AMD EPYC).", "BoltzTraP2, band interpolation and search for valleys (16 atoms, 8 bands, 246 irreducible k-points): 6 s on 4 vCPUs (AMD EPYC).", "Together these used 2.1 vCPU-hours."]}}